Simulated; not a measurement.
{"formula": "Ca2EuTaO6", "space_group": "Pc", "property": "Bader charges", "method": {"name": "r²SCAN, with Bader's analysis of the density", "program": "our DFT code", "known_error": "In our tests on over 100 crystals, our DFT code's and VASP's mean charges of an element differed by 0.01 e in the median, and by about 0.3 e at most, in perchlorates, where our DFT code's match a calculation with all the electrons."}, "notes": ["A Bader charge is not an oxidation state: in a salt it's usually smaller, and in an alloy it also counts how the atoms share the space.", "Our own script averages the atoms' charges, and gives any maximum of the density on a bond between two like atoms of a non-metal or metalloid to those atoms.", "The values leave out spin–orbit coupling.", "The remaining notes are on the crystal's structure and ground state.", "r²SCAN puts Eu's filled 4f levels too high, which narrows the gap of a compound of divalent Eu or closes it, and its volume can be 5% too small. It also binds trivalent Eu too weakly, by about 0.6 eV for each Eu atom beyond its usual error, in our test against measurement.", "Beside the open 4f shell of trivalent Ce, Eu or Yb, the gap in r²SCAN usually opens at the 4f levels, and was 4 to 8 times too narrow in our tests on five oxides.", "r²SCAN can choose the wrong magnetic order, or give one to a crystal that really has none."], "caution": "The crystal's structure or ground state is in some doubt; see the notes after the results.", "structure": {"cell": {"a": 5.584, "b": 5.866, "c": 9.789, "beta": 124.24}, "sites": [["Ca", "2a", 0, 0.1968, 0], ["Ca", "2a", 0.2291, 0.2463, 0.7461], ["Eu", "2a", 0.4505, 0.3131, 0.485], ["Ta", "2a", 0.73, 0.2432, 0.2486], ["O", "2a", 0.0839, 0.0684, 0.3117], ["O", "2a", 0.3921, 0.4222, 0.2016], ["O", "2a", 0.499, 0.044, 0.6752], ["O", "2a", 0.6236, 0.3107, 0.022], ["O", "2a", 0.8306, 0.186, 0.4781], ["O", "2a", 0.9903, 0.4811, 0.8279]], "relaxed_in": "r²SCAN", "starting_structure": "a guess, made by putting other elements into another crystal's structure, and relaxing or resizing it with learned potentials"}, "values": {"mean_charges_e": {"Ca": 1.59, "Eu": 2.08, "Ta": 2.99, "O": -1.37}, "mean_basin_volumes_Å3": {"Ca": 11.6, "Eu": 15.2, "Ta": 8.9, "O": 14.2}}, "ground_state": {"method": "r²SCAN", "program": "our DFT code", "energy_above_hull_meV_per_atom": 14, "magnetic_order": "ferromagnetic", "kind_of_order_is_decided_in_this_method": false}, "notes_on_the_results": {"notes": ["The remaining notes are on the crystal's structure and ground state.", "Its Eu has a moment of about 6 μB, which marks it as trivalent, or nearly so. The real trivalent ion has no moment in its ground state, since its orbital moment, which is left out here, cancels its spin. r²SCAN also puts its one empty majority-spin 4f level at or just above the Fermi level, which closes any real gap or makes it far too narrow.", "The magnetic order is undecided, since the lowest states are too close to rank with confidence."]}, "run_times": {"this_property": ["Our DFT code, r²SCAN single point with Bader charges (20 atoms, 160 k-points, spin-polarised): 6.7 min on 16 vCPUs (Intel Xeon)."]}}